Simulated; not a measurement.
{"formula": "Ni7AlAs2Te2", "space_group": "I4/mmm", "property": "optical response and colour of a metal", "method": {"name": "r²SCAN", "program": "dft", "known_error": "In our tests on 21 metals, its reflectance near 633 nm missed the measured one by 4 percentage points in the median, but by 19 to 28 in copper, TiN and AuAl₂, and in an earlier test by 38 in VN."}, "notes": ["The spectrum is that of independent particles, without local fields or spin–orbit coupling. The free electrons' damping isn't calculated, but taken as 0.1 eV. The transitions between bands are smeared by 0.1 eV, and their lifetimes, which would smooth peaks and dips, are left out.", "A reflectance is a flat surface's at normal incidence, and the colour is that of its mirror reflection in daylight. They and ε are means over polarisations. The film is free-standing and has that mean ε, and the sunlight is AM1.5G. The sphere is far smaller than the wavelength, and a value for a range is a mean over photon energy.", "The lowest plasmon is taken as the first energy at which ε₁ rises through zero with an ε₂ under 2, or under 5 if that zero is sharp. The strongest peak of energy loss can lie far higher. Over 8 eV ε₁ often grazes zero, so the plasmon can be many eV wide, and another zero could have counted. Its energy hasn't been tested against measurement."], "values": {"unscreened_plasma_energy_of_free_electrons_eV": 4.78, "least_unscreened_plasma_energy_over_polarisations_eV": 1.63, "polarisation_of_plasmon_and_onset": "across c", "lowest_plasmon_eV": 19.07, "interband_onset_eV": null, "reflectance_percent": {"450 nm": 57, "550 nm": 64, "633 nm": 67, "650 nm": 68}, "permittivity_at_633_nm": {"ε1": -11, "ε2": 18}, "interband_ε2": {"0.5 eV": 43, "0.75 eV": 44, "1 eV": 69, "1.25 eV": 50, "1.5 eV": 30, "2 eV": 17, "3 eV": 9.0, "5 eV": 6.0}, "plasmonic_quality_−ε1/ε2_at_633_nm": 0.61, "colour_CIELAB": {"L*": 84, "a*": 0, "b*": 6, "C*": 6}, "sunlight_absorbed_by_an_opaque_piece_percent": 32, "daylight_through_a_10_nm_film_percent": 26, "width_of_hyperbolic_range_eV": 0.13, "absorption_of_a_small_sphere_in_water_um2_per_um3": {"400 to 700 nm": 20, "700 to 1350 nm": 3.0}, "mean_interband_ε2_from_800_to_2500_nm": 49}, "structure": {"cell": {"a": 3.65, "c": 27.405}, "sites": [["Ni", "2a", 0, 0, 0], ["Ni", "4e", 0, 0, 0.1988], ["Ni", "8g", 0, 0.5, 0.0624], ["Al", "2b", 0, 0, 0.5], ["As", "4e", 0, 0, 0.1136], ["Te", "4e", 0, 0, 0.2926]], "relaxed_in": "r²SCAN", "starting_structure": "a calculated one from the Alexandria database"}, "ground_state": {"method": "r²SCAN", "program": "dft", "energy_above_hull_meV_per_atom": 49, "magnetic_order": "none"}, "notes_on_the_results": {"notes": ["The free electrons' plasma energy is 4.78 eV (5.7 across c and 1.6 along c). The plasmon is given for light polarised across c, where the crystal conducts best. That polarisation's ε₁ first rises through zero at 0.79 eV, but with an ε₂ of 55 that is too damped to count as a plasmon. The lowest zero that is sharp, or has little loss, is the plasmon at 19.07 eV.", "Up to 8 eV, the mean ε₂ of the transitions between bands has a local peak of 69 at 1.0 eV. For light polarised across c, the ε₂ of the transitions between bands is already over 1 at 0.3 eV, the lowest energy that is looked at, so no onset is given. A clear window, in which it stays under 1 just above the plasmon, is looked for only where the plasmon lies under 5 eV.", "At 633 nm, depending on the polarisation, it reflects 69% across c and 62% along c, a contrast of 7 points.", "The absorption of a small sphere of it in water has no strong, clear peak between 0.5 and 5 eV, but rises to 83 μm² per μm³ by 5 eV. The sphere's plasmon needs ε₁ near −3.5 and a small ε₂.", "From 0.3 eV, the lowest energy that is looked at, to 0.43 eV the crystal is hyperbolic: ε₁ is negative for one polarisation and positive for another, and in both larger in size than ε₂. The loss matters least at 0.34 eV, where ε is −218 + 127i across c and 54 + 49i along c. Its upper end is set by the positive ε₁, and just beyond it ε is 52 + 53i along c."]}, "run_times": {"this_property": ["r²SCAN single point with independent-particle optics (12 atoms, 324 k-points, 162-point k-mesh for the optics, 190 bands, k·p interpolation between the k-points): 2.8 min on 4 vCPUs (AMD EPYC)."]}}